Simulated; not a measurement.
{"formula": "RhPd2AuIn4", "space_group": "R-3m", "property": "electric field gradients and quadrupole couplings", "method": {"name": "r²SCAN", "program": "our DFT code", "known_error": "These runs use's own PAW data, which differ from the ground state's."}, "notes": ["The gradients are for atoms at rest. Vzz is the tensor's principal value of largest size. A coupling is the size of eQVzz/h, for the isotope's tabulated quadrupole moment Q (Stone, IAEA, INDC(NDS)-0833, 2021). A site's number counts its element's sites in the structure's order.", "Spin–orbit coupling is left out, which can move the gradients at and beside Au and In. In our tests it moved some heavy elements' by next to nothing, and Bi's in Bi₂Se₃ by over half."], "caution": "Some of these results are doubtful; see the notes after them.", "values": {"sites": {"Rh": {"Vzz_1e21_V_per_m2": 0.85, "asymmetry": 0.0}, "Pd": {"Vzz_1e21_V_per_m2": 0.25, "asymmetry": 0.0, "isotope": "105Pd", "quadrupole_coupling_size_MHz": 4.05, "highest_NQR_line_MHz": 1.21}, "Au": {"Vzz_1e21_V_per_m2": 4.48, "asymmetry": 0.0, "Vzz_axis": "along c (towards a neighbouring In)", "isotope": "197Au", "quadrupole_coupling_size_MHz": 59.2, "highest_NQR_line_MHz": 29.6}, "In1": {"Vzz_1e21_V_per_m2": -2.33, "asymmetry": 0.0, "isotope": "115In", "quadrupole_coupling_size_MHz": 43.5, "highest_NQR_line_MHz": 7.25}, "In2": {"Vzz_1e21_V_per_m2": 6.64, "asymmetry": 0.0, "isotope": "115In", "quadrupole_coupling_size_MHz": 124, "highest_NQR_line_MHz": 20.7}}}, "structure": {"cell": {"a": 4.622, "c": 23.036}, "sites": [["Rh", "3a", 0, 0, 0], ["Pd", "6c", 0, 0, 0.2514], ["Au", "3b", 0, 0, 0.5], ["In", "6c", 0, 0, 0.1213], ["In", "6c", 0, 0, 0.3715]], "relaxed_in": "r²SCAN", "starting_structure": "a calculated one from the Alexandria database"}, "ground_state": {"method": "r²SCAN", "program": "our DFT code", "energy_above_hull_meV_per_atom": 58, "magnetic_order": "none"}, "notes_on_the_results": {"notes": ["At Au, a coarser mesh of k-points changes the gradient by 5%.", "By Löwdin's projections in our DFT code, Au's d orbitals hold 9.65 electrons, and dxy + dx²−y² − (dxz + dyz)/2 − dz² is −0.02, with z along the axis of Vzz. These counts move charge from anions to cations, so they compare only between sites with like neighbours, and to about 0.03 electron. A positive imbalance makes Vzz more positive, but uneven p orbitals, which aren't counted, often outweigh it.", "The gradient at Pd is what is left of large parts that cancel. In our repeats of gradients over 0.3 × 10²¹ V/m² that passed our other checks, our DFT code's and VASP's sizes differed by over a quarter at 3 of 36 sites of Pd.", "The gradient at Au is less sure than the known error says. Those of linear gold(I) were 11 to 38% too small, and those of square-planar gold(III) up to 1.9 mm/s off, most of all where the measured one is near zero.", "At Rh, Pd, In1 and In2, a coarser mesh of k-points may change the gradient by up to a quarter, or by 0.04 × 10²¹ V/m² where it is small."]}, "run_times": {"this_property": ["Our DFT code, r²SCAN single point with electric field gradients (8 atoms, 2,916 k-points): 52 s on 4 vCPUs (Intel Xeon).", "Our DFT code, r²SCAN single point with electric field gradients on a coarser k-mesh as a check (8 atoms, 1,372 k-points): 67 s on 4 vCPUs (Intel Xeon).", "Our DFT code, r²SCAN single point (8 atoms, 784 k-points): 38 s on 4 vCPUs (Intel Xeon).", "Together these used 10 vCPU-minutes."]}}